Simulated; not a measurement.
{"formula": "LaMg3Bi3", "space_group": "R-3", "property": "point defect", "of": {"defect": "Ni on Mg's site"}, "method": {"name": "r²SCAN+rVV10 supercell at one k-point, searched from several starting structures in PBEsol, corrected for its size, and set against HSE06's band edges", "program": "VASP 6.6.1, with our DFT code for the band edges and the permittivity, and pydefect 0.10.1 for the correction", "known_error": "Twenty-nine levels of Ti to Cu, nearly all in tetrahedral semiconductors, were 0.2 eV from measured ones on average, but both in gaps of over 3.5 eV were 0.8 too high; formation energies were 0.5 eV off for Schottky and Frenkel pairs, nearly all in halides, and a like calculation of neutral oxygen vacancies was 0.8 eV off."}, "notes": ["Charges from +4 to −2 were calculated, in a supercell of 56 atoms whose images lie 12.2 Å apart. There, at one mean-value k-point, away from Γ, VASP relaxed 33 defect structures with PBEsol, and then, with r²SCAN+rVV10, the best at each charge that the defect held. A relaxation stops, often at its first step in the second functional, once it is predicted to gain under 4 meV more in the first or 8 meV in the second, and that gain is counted. One that runs out of steps may have up to 50 meV left. The size correction (after Kumagai and Oba) uses a static permittivity of 18 to 24 by axis.", "The remaining notes are on the crystal's structure and ground state.", "Without spin–orbit coupling, the gap in r²SCAN+rVV10 of a compound of Pb, Bi or Po can be far wider than the real one, as it is in PbTe and Bi₂Te₃.", "With spin–orbit coupling a gap in r²SCAN+rVV10 is usually too narrow, so it needn't be nearer the real one than the gap without."], "caution": "Some of these results are doubtful; see the notes after them.", "structure": {"cell": {"a": 8.25, "c": 22.95}, "sites": [["La", "6c", 0, 0, 0.1663], ["Mg", "18f", 0.0022, 0.3343, 0.6235], ["Bi", "18f", 0.0014, 0.3319, 0.42]], "relaxed_in": "r²SCAN+rVV10", "starting_structure": "a guess, made by putting other elements into another crystal's structure, and relaxing or resizing it with learned potentials"}, "values": {"host_band_gap_eV": 1.04, "stable_charges": [0, -1, -2], "transition_levels": [{"charges": "0/-1", "above_valence_band_eV": 0.35, "below_conduction_band_eV": 0.7}, {"charges": "-1/-2", "above_valence_band_eV": 0.94, "below_conduction_band_eV": 0.11}], "formation_energy_with_fermi_level_at_valence_band_top_eV": {"+3": 2.58, "+1": 1.83, "0": 1.72, "-1": 2.07, "-2": 3.0}, "formation_energy_with_fermi_level_in_mid_gap_eV": 1.54, "growth_for_these_energies": {"favours_the_defect": "most", "chemical_potentials_from_elements_at_0_K_eV": {"Ni": -0.04, "Mg": -0.47}, "in_equilibrium_with": ["solid LaBi from the Materials Project", "solid La₃Mg₂Bi₆ (structure by analogy)", "solid MgNiBi from the Materials Project"]}, "unpaired_electrons": {"0": 2, "-1": 1, "-2": 0}, "capture_of_a_carrier": {"charge_before": 0, "captures": "electron", "zero_phonon_line_eV": 0.7, "relaxation_energy_eV": 0.18, "mean_phonon_energy_meV": 15, "huang_rhys_factor": 11.7, "classical_barrier_to_nonradiative_capture_eV": 0.38, "emission_peak_if_radiative_eV": 0.52, "emission_width_at_300_K_eV": 0.23}}, "ground_state": {"method": "r²SCAN+rVV10", "program": "our DFT code", "energy_above_hull_meV_per_atom": 0, "magnetic_order": "none"}, "notes_on_the_results": {"notes": ["Aligned by the mean electrostatic potential, HSE06's valence-band top lies 0.05 eV below r²SCAN+rVV10's, and its conduction-band bottom 0.05 eV above r²SCAN+rVV10's, whose gap is 0.95 eV with the supercell's settings. These values leave out spin–orbit coupling, which narrows the ground state's gap by 0.48 eV. Unless it is said below, a deep level stays put while those edges move, so its depth changes by that edge's shift.", "No positive state was found to be stable in the gap (though the crossing (+1/0) lies only 0.11 eV inside the valence band).", "At a charge of 0, with two unpaired electrons and 68% of the atoms' spin on one Ni, it has 4 Bi at 2.77 to 2.83 Å and 3 Mg at 3.05 to 3.22 Å, where Mg had 4 Bi at 2.91 to 2.98 Å and 3 Mg at 3.38 to 3.41 Å, and lies 0.3 Å off the site. At a charge of −1, with one unpaired electron and 89% of the atoms' spin on one Ni, it has 4 Bi at 2.80 to 2.84 Å and 3 Mg at 3.05 to 3.12 Å, where Mg had 4 Bi at 2.91 to 2.98 Å and 3 Mg at 3.38 to 3.41 Å, and lies 0.3 Å off the site. At a charge of −2, it has 4 Bi at 2.76 to 3.03 Å and 3 Mg at 2.95 to 3.16 Å, where Mg had 4 Bi at 2.91 to 2.98 Å and 3 Mg at 3.38 to 3.41 Å.", "At a charge of 0 the defect can capture an electron from the conduction-band bottom, which frees 0.70 eV. The atoms then move, by 2.3 amu^½ Å in mass-weighted distance, and give 0.18 eV to phonons, so the emission peaks at 0.52 eV. Of that relaxation, 0.04 eV is the correction for the cell's size, mostly for the ions' polarisation beyond it. The motion and its forces are only those within the cell. By the forces that set off that motion, the phonons' mean energy is 15 meV, and so the Huang–Rhys factor is 12. That makes the band 0.12 eV wide at half its height in the cold, and 0.23 eV at 300 K. The two states' parabolas cross 0.38 eV up, which is the classical barrier to capture without light. Any error in HSE06's gap passes into these energies. Stiff modes rule the phonons' mean energy, so the Huang–Rhys factor is a lower bound. This isn't the light of a transition within Ni's own d or f shells, which wasn't calculated. In our tests in GaN, this method's emission peaks were 0.15 to 0.9 eV too low.", "Where Ni has a partly filled d or f shell, its levels are less sure, since r²SCAN misplaces such a shell. Much of the conduction-band bottom lies on La, whose 4f levels r²SCAN+rVV10 misplaces, so the defect's levels are less sure than usual. That near the conduction-band bottom, and at so high a charge, (−1/−2) may not lie in the gap at all, given the error of the correction for the cell's size.", "With the Fermi level at the valence-band top, the formation energy is 3.34 eV at a charge of +4. By these runs that charge is never stable, and in a larger cell the defect may not keep it.", "At a charge of +3 and +1, where it isn't stable, the last carriers may be the band's own, which only so small a cell holds near the defect. An electron that might trap itself beside it wasn't sought. Only the nearest neighbours are listed, so longer bonds may be left out."]}, "run_times": {"this_property": ["Our DFT code, r²SCAN single point, 2 runs (14 atoms): 7 s (25 k-points) and 18 s (98 k-points) on 4 vCPUs (AMD EPYC).", "Our DFT code, r²SCAN single point with band energies, 2 runs (14 atoms, 25 k-points): 8 s (bands at 32 k-points) and 15 s (bands at 44 k-points) on 16 vCPUs (AMD EPYC).", "Our DFT code, r²SCAN single point with band energies (14 atoms, 25 k-points, bands at 15 k-points): 11 s on 4 vCPUs (AMD EPYC).", "Our DFT code, HSE06 single point with band energies (14 atoms, 50 k-points, bands at 1 k-point): 2.5 min on 16 vCPUs (AMD EPYC).", "Our DFT code, r²SCAN single point with band energies (14 atoms, 50 k-points, bands at 4 k-points): 26 s on 4 vCPUs (Intel Xeon).", "Our DFT code, r²SCAN DFPT Γ-point phonons, permittivity and Born charges with their ground state (14 atoms, 4×4×4 k-mesh, 6×6×6 k-mesh for the density and further k-points of its own for the field's response): 3.4 min on 16 vCPUs (AMD EPYC).", "pydefect, finite-size charge corrections, 37 runs: 2 to 5 s each on 4 vCPUs (Intel Xeon), summing to 87 s.", "Its runs, timed or not, include those on the perfect crystal, and any on an element, but not those behind its hull of competing phases."]}}